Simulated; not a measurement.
{"formula": "LaCeMg2Hg4", "space_group": "R-3m", "property": "relaxed structure and formation energy", "method": {"name": "r²SCAN", "program": "our DFT code", "known_error": "On alloys and other crystals with few anions or none in our tests, it missed measured formation enthalpies by 0.05 eV per atom and volumes by 1.5% on average. Its competing phases and elements may have used any of our builds. Put on one zero, their energies agreed within 0.13 meV per atom in nine of ten, but about one magnetic run in fifty ended in another state."}, "notes": ["A learned potential took the relaxation's first steps, and DFT finished it. No distortion of lower symmetry was looked for, except any that an order of spins or orbitals brings, so the crystal may be unstable against one.", "The values with spin–orbit coupling rest on a further run, with no atom moved and the spins started along c. All the others leave it out. In our tests on six compounds, our DFT code and VASP differed by 0.01 eV per atom on average in the coupling's effect on the formation energy.", "The hull is built from a list of measured and predicted phases of these elements, in the same method. Most of those were relaxed by a learned potential and then loosely by DFT, which in a few left the potential's cell as it was.", "The states at the Fermi level are averaged over about 0.1 eV.", "A label such as Hg1 counts that element's sites, in the structure's order.", "Our list of phases has no other structure of this formula, so none was compared.", "r²SCAN leaves the 4f electron of trivalent Ce at the Fermi level, which can make an insulator a metal. A partly filled 4f shell has several states in r²SCAN, and a calculation can end in one that is up to 0.1 eV per atom above the lowest.", "r²SCAN can give a metal moments that are too large, or that the real one lacks, and can choose the wrong order.", "The moment on Ce is the spin alone, without the orbital moment, which opposes the spin and is usually larger."], "caution": "Some of these results are doubtful; see the notes after them.", "values": {"formation_energy_eV_per_atom": -0.526, "energy_above_hull_meV_per_atom": 0, "cohesive_energy_eV_per_atom": 2.17, "band_gap_eV": 0.0, "states_at_fermi_level_per_eV_per_atom": 0.48, "unenhanced_sommerfeld_coefficient_mJ_per_K2_per_mol_of_atoms": 1.13, "density_g_per_cm3": 9.42, "volume_Å3_per_atom": 24.91, "magnetic_order": "antiferromagnetic", "kind_of_order_is_decided_in_this_method": false, "net_moment_μB_per_formula_unit": 0.0, "formation_energy_with_spin_orbit_eV_per_atom": -0.576, "band_gap_with_spin_orbit_eV": 0.0, "states_at_fermi_level_with_spin_orbit_per_eV_per_atom": 0.52, "dimensions_of_bonding": 3, "is_polar": false, "nearest_neighbours_Å": {"Mg–Hg": 3.15, "Ce–Hg": 3.16, "La–Hg": 3.2}, "neighbours": {"La": "8 Hg (6 at 3.20 and 2 at 3.22 Å) and 6 Mg at 3.69 Å", "Ce": "8 Hg (2 at 3.16 and 6 at 3.18 Å) and 6 Mg at 3.67 Å", "Mg": "8 Hg at 3.15 to 3.23 Å, 3 Ce at 3.67 Å and 3 La at 3.69 Å", "Hg1": "4 Mg (1 at 3.15 and 3 at 3.19 Å), 3 Ce at 3.18 Å and 1 La at 3.22 Å", "Hg2": "1 Ce at 3.16 Å, 4 Mg (3 at 3.18 and 1 at 3.23 Å) and 3 La at 3.20 Å"}, "shortest_distances_of_other_pairs_Å": {"Hg–Hg": 3.65}, "lowest_mixture_of_other_formulas": [{"formula": "CeMgHg2", "space_group": "Fm-3m", "share_of_atoms": 0.5, "formation_energy_eV_per_atom": -0.504, "structure_is_from": "the Materials Project"}, {"formula": "LaMgHg2", "space_group": "Fm-3m", "share_of_atoms": 0.5, "formation_energy_eV_per_atom": -0.547, "structure_is_from": "the Materials Project"}], "energy_above_that_mixture_meV_per_atom": 0}, "structure": {"cell": {"a": 5.201, "c": 25.519}, "sites": [["La", "3a", 0, 0, 0], ["Ce", "3b", 0, 0, 0.5], ["Mg", "6c", 0, 0, 0.2495], ["Hg", "6c", 0, 0, 0.1261], ["Hg", "6c", 0, 0, 0.3762]], "relaxed_in": "r²SCAN", "before_relaxation": {"source": "a calculated one from the Alexandria database", "space_group": "R-3m", "cell": {"a": 5.219, "c": 25.634}, "sites": [["La", "3a", 0, 0, 0], ["Ce", "3b", 0, 0, 0.5], ["Mg", "6c", 0, 0, 0.2491], ["Hg", "6c", 0, 0, 0.1263], ["Hg", "6c", 0, 0, 0.3764]]}}, "notes_on_the_results": {"notes": ["The formation energy is relative to double hcp La, fcc Ce, hcp Mg and solid Hg.", "The magnetic order is undecided, since the lowest states are too close to rank with confidence."]}, "run_times": {"relaxation_and_ground_state": ["The learned potential PET-MAD, first guess at the structure, which DFT may not use (8 atoms): 17 s on 4 vCPUs (AMD EPYC).", "Our DFT code, r²SCAN single point, 3 runs (8 atoms): from 6 s (49 k-points, spin-polarised) to 12 s (256 k-points, spin-polarised, light settings) on 4 vCPUs (AMD EPYC), summing to 25 s.", "Our DFT code, r²SCAN single point, 5 runs (spin-polarised): from 7 s (16 atoms, 128 k-points, light settings) to 24 s (16 atoms, 250 k-points) on 16 vCPUs (AMD EPYC), summing to 58 s.", "Our DFT code, r²SCAN relaxation (8 atoms, 196 k-points, spin-polarised, 5 steps): 7 s on 16 vCPUs (AMD EPYC).", "Our DFT code, r²SCAN single point with band energies (16 atoms, 250 k-points, bands at 184 k-points, spin-polarised): 37 s on 16 vCPUs (AMD EPYC).", "Our DFT code, r²SCAN single point with density of states (16 atoms, 54 k-points, 432-point k-mesh for the density of states, spin-polarised): 22 s on 16 vCPUs (AMD EPYC).", "Our DFT code, r²SCAN+SOC single point with density of states (16 atoms, 54 k-points, 432-point k-mesh for the density of states): 84 s on 16 vCPUs (AMD EPYC).", "Together these used 58 vCPU-minutes."]}}